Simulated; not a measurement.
{"formula": "ScZnSn", "space_group": "P6_3/mmc", "property": "optical response and colour of a metal", "method": {"name": "r²SCAN", "program": "dft", "known_error": "In our tests on 21 metals, its reflectance near 633 nm missed the measured one by 4 percentage points in the median, but by 19 to 28 in copper, TiN and AuAl₂, and in an earlier test by 38 in VN."}, "notes": ["The spectrum is that of independent particles, without local fields or spin–orbit coupling. The free electrons' damping isn't calculated, but taken as 0.1 eV. The transitions between bands are smeared by 0.1 eV, and their lifetimes, which would smooth peaks and dips, are left out.", "A reflectance is a flat surface's at normal incidence, and the colour is that of its mirror reflection in daylight. They and ε are means over polarisations. The film is free-standing and has that mean ε, and the sunlight is AM1.5G. The sphere is far smaller than the wavelength, and a value for a range is a mean over photon energy.", "The lowest plasmon is taken as the first energy at which ε₁ rises through zero with an ε₂ under 2, or under 5 if that zero is sharp. The strongest peak of energy loss can lie far higher. Over 8 eV ε₁ often grazes zero, so the plasmon can be many eV wide, and another zero could have counted. Its energy hasn't been tested against measurement."], "structure": {"cell": {"a": 4.362, "c": 14.997}, "sites": [["Sc", "2a", 0, 0, 0], ["Sc", "2b", 0, 0, 0.25], ["Zn", "4f", "1/3", "2/3", 0.1631], ["Sn", "4f", "1/3", "2/3", 0.6102]], "relaxed_in": "r²SCAN", "starting_structure": "a calculated one from the Open Quantum Materials Database"}, "values": {"unscreened_plasma_energy_of_free_electrons_eV": 2.33, "least_unscreened_plasma_energy_over_polarisations_eV": 2.03, "polarisation_of_plasmon_and_onset": "across c", "lowest_plasmon_eV": 14.04, "interband_onset_eV": null, "reflectance_percent": {"450 nm": 51, "550 nm": 53, "633 nm": 56, "650 nm": 57}, "permittivity_at_633_nm": {"ε1": 2.9, "ε2": 24}, "interband_ε2": {"0.5 eV": 15, "0.75 eV": 21, "1 eV": 27, "1.25 eV": 28, "1.5 eV": 36, "2 eV": 23, "3 eV": 16, "5 eV": 9.7}, "colour_CIELAB": {"L*": 78, "a*": 1, "b*": 2, "C*": 3}, "sunlight_absorbed_by_an_opaque_piece_percent": 46, "daylight_through_a_10_nm_film_percent": 21, "width_of_hyperbolic_range_eV": 0.0, "absorption_of_a_small_sphere_in_water_um2_per_um3": {"400 to 700 nm": 13, "700 to 1350 nm": 3.2}, "mean_interband_ε2_from_800_to_2500_nm": 26}, "ground_state": {"method": "r²SCAN", "program": "dft", "energy_above_hull_meV_per_atom": 0, "magnetic_order": "none"}, "notes_on_the_results": {"notes": ["The free electrons' plasma energy is 2.33 eV (2.5 across c and 2.0 along c). The plasmon is given for light polarised across c, where the crystal conducts best. That polarisation's ε₁ first rises through zero at 0.37 eV, but with an ε₂ of 23 that is too damped to count as a plasmon. The lowest zero that is sharp, or has little loss, is the plasmon at 14.04 eV.", "Up to 8 eV, the mean ε₂ of the transitions between bands has a local peak of 36 at 1.5 eV. For light polarised across c, the ε₂ of the transitions between bands is already over 1 at 0.3 eV, the lowest energy that is looked at, so no onset is given. A clear window, in which it stays under 1 just above the plasmon, is looked for only where the plasmon lies under 5 eV.", "At 633 nm, by axis, ε is 7.9 + 25i across c and −7.0 + 23i along c. Depending on the polarisation, it reflects 53% across c and 62% along c, a contrast of 9 points.", "The absorption of a small sphere of it in water has no strong, clear peak between 0.5 and 5 eV, but rises to 55 μm² per μm³ by 5 eV. The sphere's plasmon needs ε₁ near −3.5 and a small ε₂.", "From 2.57 eV to 3.69 eV, ε₁ is negative for one polarisation and positive for another, and that is the widest of several such stretches. But to count as hyperbolic it has to be larger in size than ε₂ in both, and no such range is 0.05 eV wide. Within that stretch it comes nearest at 2.72 eV, where ε is 2.2 + 19i across c and −1.9 + 16i along c."]}, "run_times": {"this_property": ["r²SCAN single point with independent-particle optics (12 atoms, 300 k-points, 166 bands, k·p interpolation between the k-points): 88 s on 4 vCPUs (AMD EPYC)."]}}